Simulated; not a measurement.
{"material": "amorphous Ti₀.₈Sc₀.₂O₁.₉ on GaN", "family": "amorphous insulators on GaN and silicon carbide", "design": {"channel": "GaN", "host": "Ti", "guest": "Sc", "share": 0.2, "nitrogen": 0}, "what": "one periodic stack of amorphous Ti₀.₈Sc₀.₂O₁.₉ and GaN(0001), with two interfaces", "formula": "Ga120Sc8Ti32H18N120O85", "method": "Quenched from the melt with the learned potential PET-MAD, and partly relaxed in r²SCAN with the channel's inner planes held. The barriers use this stack's line-up, HSE06 edges for the channel, and dielectric-dependent PBE0 edges for the vibrating glass. The channel is two mirrored halves, whose backs are capped with hydrogen and face each other across a gap.", "check_against_measurements": {"summary": "Barriers for holes were compared with 18 photoemission values from three groups, mostly of simple oxides on GaN. A change of insulator within one group's values was 0.63 eV off, against 1.03 eV for predicting no change, but among the metal oxides alone it was hardly better than predicting no change. Barriers for electrons failed the same check (1.6 eV off, no better than no change), and oxynitrides, the interface's own dipole and the other properties are unchecked.", "properties": {"barrier for holes": {"bar": "missed, with an error in a change of 0.63 eV, where 0.5 was allowed and predicting no change gives 1.03", "least_change_taken_as_resolved": "0.65 eV"}}, "failed": {"barrier for electrons": "an error in a change of 1.63 eV, against a bar of 0.50 and 1.60 for predicting no change"}}, "known_limit": "Against 12 measured cases on GaN and SiC, ten of this method's conduction edges were within about 0.8 eV, as often high as low. MgO's was about 3 eV too low, and that of an oxide of Al and Ti 1.5 eV too high. So a change in the barrier for electrons between insulators was no better than predicting none.", "caveats": ["By our own rule, a cell is partly crystallised if its cations' strongest Bragg peak is over half a perfect crystal's. Glassy ones have 0.15 to 0.4 of it, and some lie between.", "The hybrid's gaps of these glasses can miss those of real films by about 2 eV either way. Silica's is 9.9 eV against a measured 8.9 (Afanas'ev and Stesmans, 2000), and MgO's barriers on GaN are 2.3 eV for holes and 0.1 for electrons, against a measured 1.2 and 2.8 (Supardan and colleagues, 2019)."], "against_photoemission": "This very pair wasn't compared. In the check's TiO₂ on GaN, the insulator's conduction edge over the channel's valence edge is 0.53 eV above one group's measured value, and the barrier for holes is 0.34 eV above one group's measured value. This design may miss by another amount.", "quench_ps": 14.4, "partly_crystallised": false, "strongest_bragg_peak_of_the_cations": 0.255, "barriers_ev": {"electrons": 0.893, "holes": 0.724}, "r2scan_gap_at_one_k_point_ev": 2.333, "largest_force_left_ev_angstrom": 0.112, "structure_from_learned_potential": {"lattice_angstrom": [[9.567, 5.524, 0.0], [-9.567, 5.524, 0.0], [0.0, 0.0, 46.375]], "sites_fractional": [["Ga", 0.9991, 0.5012, 0.6046], ["Ga", 0.1699, 0.8372, 0.6049], ["Ga", 0.0027, 0.0032, 0.6054], ["Ga", 0.1642, 0.3352, 0.6027], ["Ga", 0.3341, 0.6731, 0.6049], ["Ga", 0.3344, 0.171, 0.6054], ["Ga", 0.4985, 0.506, 0.6044], ["Ga", 0.668, 0.8387, 0.6062], ["Ga", 0.5013, 0.0055, 0.604], ["Ga", 0.6642, 0.3375, 0.6044], ["Ga", 0.8298, 0.6649, 0.6061], ["Ga", 0.8341, 0.1689, 0.6034], ["N", 0.1664, 0.669, 0.5914], ["N", 0.3345, 0.0047, 0.5907], ["N", 0.1681, 0.1686, 0.5908], ["N", 0.3317, 0.5046, 0.5915], ["N", 0.5019, 0.8384, 0.5911], ["N", 0.4972, 0.3386, 0.5908], ["N", 0.6672, 0.6721, 0.5915], ["N", 0.8354, 0.0004, 0.5911], ["N", 0.6682, 0.1723, 0.5909], ["N", 0.8326, 0.5016, 0.5912], ["N", 0.9987, 0.8328, 0.593], ["N", 0.9979, 0.336, 0.5899], ["Ga", 0.1668, 0.667, 0.5491], ["Ga", 0.3336, 0.0008, 0.5489], ["Ga", 0.1671, 0.1664, 0.5489], ["Ga", 0.3335, 0.5009, 0.549], ["Ga", 0.5007, 0.8341, 0.5491], ["Ga", 0.4992, 0.3337, 0.549], ["Ga", 0.6671, 0.6678, 0.5493], ["Ga", 0.8335, 0.9994, 0.5491], ["Ga", 0.6669, 0.1676, 0.5488], ["Ga", 0.8332, 0.5002, 0.5491], ["Ga", 0.9996, 0.833, 0.5498], ["Ga", 0.9994, 0.3338, 0.5484], ["N", 0.0, 0.5, 0.5352], ["N", 0.1667, 0.8333, 0.5352], ["N", 0.0, 0.0, 0.5352], ["N", 0.1667, 0.3333, 0.5352], ["N", 0.3333, 0.6667, 0.5352], ["N", 0.3333, 0.1667, 0.5352], ["N", 0.5, 0.5, 0.5352], ["N", 0.6667, 0.8333, 0.5352], ["N", 0.5, 0.0, 0.5352], ["N", 0.6667, 0.3333, 0.5352], ["N", 0.8333, 0.6667, 0.5352], ["N", 0.8333, 0.1667, 0.5352], ["Ga", 0.0, 0.5, 0.493], ["Ga", 0.1667, 0.8333, 0.493], ["Ga", 0.0, 0.0, 0.493], ["Ga", 0.1667, 0.3333, 0.493], ["Ga", 0.3333, 0.6667, 0.493], ["Ga", 0.3333, 0.1667, 0.493], ["Ga", 0.5, 0.5, 0.493], ["Ga", 0.6667, 0.8333, 0.493], ["Ga", 0.5, 0.0, 0.493], ["Ga", 0.6667, 0.3333, 0.493], ["Ga", 0.8333, 0.6667, 0.493], ["Ga", 0.8333, 0.1667, 0.493], ["N", 0.1667, 0.6667, 0.4792], ["N", 0.3333, 1.0, 0.4792], ["N", 0.1667, 0.1667, 0.4792], ["N", 0.3333, 0.5, 0.4792], ["N", 0.5, 0.8333, 0.4792], ["N", 0.5, 0.3333, 0.4792], ["N", 0.6667, 0.6667, 0.4792], ["N", 0.8333, 1.0, 0.4792], ["N", 0.6667, 0.1667, 0.4792], ["N", 0.8333, 0.5, 0.4792], ["N", 0.0, 0.8333, 0.4792], ["N", 1.0, 0.3333, 0.4792], ["Ga", 0.1667, 0.6667, 0.437], ["Ga", 0.3333, 1.0, 0.437], ["Ga", 0.1667, 0.1667, 0.437], ["Ga", 0.3333, 0.5, 0.437], ["Ga", 0.5, 0.8333, 0.437], ["Ga", 0.5, 0.3333, 0.437], ["Ga", 0.6667, 0.6667, 0.437], ["Ga", 0.8333, 1.0, 0.437], ["Ga", 0.6667, 0.1667, 0.437], ["Ga", 0.8333, 0.5, 0.437], ["Ga", 0.0, 0.8333, 0.437], ["Ga", 1.0, 0.3333, 0.437], ["N", 0.0, 0.5, 0.4232], ["N", 0.1667, 0.8333, 0.4232], ["N", 0.0, 0.0, 0.4232], ["N", 0.1667, 0.3333, 0.4232], ["N", 0.3333, 0.6667, 0.4232], ["N", 0.3333, 0.1667, 0.4232], ["N", 0.5, 0.5, 0.4232], ["N", 0.6667, 0.8333, 0.4232], ["N", 0.5, 0.0, 0.4232], ["N", 0.6667, 0.3333, 0.4232], ["N", 0.8333, 0.6667, 0.4232], ["N", 0.8333, 0.1667, 0.4232], ["Ga", 0.0, 0.5, 0.381], ["Ga", 0.1667, 0.8333, 0.381], ["Ga", 0.0, 0.0, 0.381], ["Ga", 0.1667, 0.3333, 0.381], ["Ga", 0.3333, 0.6667, 0.381], ["Ga", 0.3333, 0.1667, 0.381], ["Ga", 0.5, 0.5, 0.381], ["Ga", 0.6667, 0.8333, 0.381], ["Ga", 0.5, 0.0, 0.381], ["Ga", 0.6667, 0.3333, 0.381], ["Ga", 0.8333, 0.6667, 0.381], ["Ga", 0.8333, 0.1667, 0.381], ["N", 0.1667, 0.6667, 0.3672], ["N", 0.3333, 1.0, 0.3672], ["N", 0.1667, 0.1667, 0.3672], ["N", 0.3333, 0.5, 0.3672], ["N", 0.5, 0.8333, 0.3672], ["N", 0.5, 0.3333, 0.3672], ["N", 0.6667, 0.6667, 0.3672], ["N", 0.8333, 1.0, 0.3672], ["N", 0.6667, 0.1667, 0.3672], ["N", 0.8333, 0.5, 0.3672], ["N", 0.0, 0.8333, 0.3672], ["N", 1.0, 0.3333, 0.3672], ["H", 0.3333, 1.0, 0.3452], ["H", 0.1667, 0.1667, 0.3452], ["H", 0.3333, 0.5, 0.3452], ["H", 0.5, 0.8333, 0.3452], ["H", 0.6667, 0.6667, 0.3452], ["H", 0.6667, 0.1667, 0.3452], ["H", 0.8333, 0.5, 0.3452], ["H", 0.0, 0.8333, 0.3452], ["H", 1.0, 0.3333, 0.3452], ["Ga", 0.0015, 0.5021, 0.0003], ["Ga", 0.1692, 0.8315, 0.0005], ["Ga", 0.0015, 0.0007, 0.0002], ["Ga", 0.1677, 0.3336, 0.0009], ["Ga", 0.3332, 0.6652, 1.0], ["Ga", 0.3295, 0.1643, 0.9996], ["Ga", 0.4994, 0.4996, 0.0005], ["Ga", 0.6676, 0.833, 0.0002], ["Ga", 0.5009, 0.0045, 0.9996], ["Ga", 0.6683, 0.3324, 0.9989], ["Ga", 0.8328, 0.6647, 0.9993], ["Ga", 0.8322, 0.1655, 0.0014], ["N", 0.1682, 0.6657, 0.0147], ["N", 0.3328, 0.0, 0.0142], ["N", 0.165, 0.1661, 0.0145], ["N", 0.333, 0.5001, 0.0146], ["N", 0.5003, 0.8349, 0.0124], ["N", 0.4996, 0.3308, 0.0125], ["N", 0.6673, 0.6653, 0.014], ["N", 0.8347, 0.9997, 0.0142], ["N", 0.6666, 0.1678, 0.0148], ["N", 0.8332, 0.5001, 0.0136], ["N", 0.0009, 0.8321, 0.013], ["N", 0.0002, 0.3343, 0.0133], ["Ga", 0.1671, 0.6665, 0.0562], ["Ga", 0.3335, 0.0002, 0.0559], ["Ga", 0.1666, 0.1664, 0.0562], ["Ga", 0.3334, 0.5002, 0.0562], ["Ga", 0.5, 0.8337, 0.0554], ["Ga", 0.5001, 0.3327, 0.0553], ["Ga", 0.667, 0.6664, 0.0559], ["Ga", 0.8337, 0.9999, 0.0561], ["Ga", 0.6663, 0.167, 0.0562], ["Ga", 0.8331, 0.5, 0.0557], ["Ga", 0.0001, 0.833, 0.0556], ["Ga", 0.0002, 0.3337, 0.0559], ["N", 0.0, 0.5, 0.0698], ["N", 0.1667, 0.8333, 0.0698], ["N", 0.0, 0.0, 0.0698], ["N", 0.1667, 0.3333, 0.0698], ["N", 0.3333, 0.6667, 0.0698], ["N", 0.3333, 0.1667, 0.0698], ["N", 0.5, 0.5, 0.0698], ["N", 0.6667, 0.8333, 0.0698], ["N", 0.5, 0.0, 0.0698], ["N", 0.6667, 0.3333, 0.0698], ["N", 0.8333, 0.6667, 0.0698], ["N", 0.8333, 0.1667, 0.0698], ["Ga", 0.0, 0.5, 0.112], ["Ga", 0.1667, 0.8333, 0.112], ["Ga", 0.0, 0.0, 0.112], ["Ga", 0.1667, 0.3333, 0.112], ["Ga", 0.3333, 0.6667, 0.112], ["Ga", 0.3333, 0.1667, 0.112], ["Ga", 0.5, 0.5, 0.112], ["Ga", 0.6667, 0.8333, 0.112], ["Ga", 0.5, 0.0, 0.112], ["Ga", 0.6667, 0.3333, 0.112], ["Ga", 0.8333, 0.6667, 0.112], ["Ga", 0.8333, 0.1667, 0.112], ["N", 0.1667, 0.6667, 0.1258], ["N", 0.3333, 1.0, 0.1258], ["N", 0.1667, 0.1667, 0.1258], ["N", 0.3333, 0.5, 0.1258], ["N", 0.5, 0.8333, 0.1258], ["N", 0.5, 0.3333, 0.1258], ["N", 0.6667, 0.6667, 0.1258], ["N", 0.8333, 1.0, 0.1258], ["N", 0.6667, 0.1667, 0.1258], ["N", 0.8333, 0.5, 0.1258], ["N", 0.0, 0.8333, 0.1258], ["N", 1.0, 0.3333, 0.1258], ["Ga", 0.1667, 0.6667, 0.168], ["Ga", 0.3333, 1.0, 0.168], ["Ga", 0.1667, 0.1667, 0.168], ["Ga", 0.3333, 0.5, 0.168], ["Ga", 0.5, 0.8333, 0.168], ["Ga", 0.5, 0.3333, 0.168], ["Ga", 0.6667, 0.6667, 0.168], ["Ga", 0.8333, 1.0, 0.168], ["Ga", 0.6667, 0.1667, 0.168], ["Ga", 0.8333, 0.5, 0.168], ["Ga", 0.0, 0.8333, 0.168], ["Ga", 1.0, 0.3333, 0.168], ["N", 0.0, 0.5, 0.1818], ["N", 0.1667, 0.8333, 0.1818], ["N", 0.0, 0.0, 0.1818], ["N", 0.1667, 0.3333, 0.1818], ["N", 0.3333, 0.6667, 0.1818], ["N", 0.3333, 0.1667, 0.1818], ["N", 0.5, 0.5, 0.1818], ["N", 0.6667, 0.8333, 0.1818], ["N", 0.5, 0.0, 0.1818], ["N", 0.6667, 0.3333, 0.1818], ["N", 0.8333, 0.6667, 0.1818], ["N", 0.8333, 0.1667, 0.1818], ["Ga", 0.0, 0.5, 0.224], ["Ga", 0.1667, 0.8333, 0.224], ["Ga", 0.0, 0.0, 0.224], ["Ga", 0.1667, 0.3333, 0.224], ["Ga", 0.3333, 0.6667, 0.224], ["Ga", 0.3333, 0.1667, 0.224], ["Ga", 0.5, 0.5, 0.224], ["Ga", 0.6667, 0.8333, 0.224], ["Ga", 0.5, 0.0, 0.224], ["Ga", 0.6667, 0.3333, 0.224], ["Ga", 0.8333, 0.6667, 0.224], ["Ga", 0.8333, 0.1667, 0.224], ["N", 0.1667, 0.6667, 0.2378], ["N", 0.3333, 1.0, 0.2378], ["N", 0.1667, 0.1667, 0.2378], ["N", 0.3333, 0.5, 0.2378], ["N", 0.5, 0.8333, 0.2378], ["N", 0.5, 0.3333, 0.2378], ["N", 0.6667, 0.6667, 0.2378], ["N", 0.8333, 1.0, 0.2378], ["N", 0.6667, 0.1667, 0.2378], ["N", 0.8333, 0.5, 0.2378], ["N", 0.0, 0.8333, 0.2378], ["N", 1.0, 0.3333, 0.2378], ["H", 0.3333, 1.0, 0.2598], ["H", 0.1667, 0.1667, 0.2598], ["H", 0.3333, 0.5, 0.2598], ["H", 0.5, 0.8333, 0.2598], ["H", 0.6667, 0.6667, 0.2598], ["H", 0.6667, 0.1667, 0.2598], ["H", 0.8333, 0.5, 0.2598], ["H", 0.0, 0.8333, 0.2598], ["H", 1.0, 0.3333, 0.2598], ["O", 0.0716, 0.3526, 0.8699], ["Ti", 0.018, 0.3304, 0.9053], ["Ti", 0.3144, 0.8415, 0.6708], ["O", 0.3517, 0.0211, 0.6867], ["Sc", 0.9998, 0.99, 0.8821], ["O", 0.0519, 0.8468, 0.872], ["O", 0.0243, 0.3658, 0.8109], ["O", 0.4703, 0.9308, 0.8537], ["O", 0.417, 0.2524, 0.7466], ["O", 0.0005, 0.4994, 0.6442], ["O", 0.0361, 0.087, 0.846], ["O", 0.2058, 0.9503, 0.765], ["O", 0.4786, 0.5048, 0.9616], ["Ti", 0.7266, 0.003, 0.8174], ["Sc", 0.4879, 0.102, 0.8275], ["O", 0.6648, 0.2024, 0.8635], ["Ti", 0.039, 0.5076, 0.6808], ["O", 0.995, 0.9938, 0.9591], ["Ti", 0.1224, 0.7447, 0.882], ["Ti", 0.0088, 0.1867, 0.6642], ["O", 0.1851, 0.6812, 0.8512], ["Ti", 0.685, 0.1708, 0.9404], ["O", 0.6395, 0.028, 0.9139], ["O", 0.2943, 0.3313, 0.9139], ["O", 0.8824, 0.4611, 0.7883], ["O", 0.0318, 0.0282, 0.6457], ["O", 0.2005, 0.8225, 0.9613], ["Ti", 0.8348, 0.8329, 0.9441], ["O", 0.6289, 0.3825, 0.835], ["O", 0.6536, 0.1598, 0.6877], ["Sc", 0.3038, 0.473, 0.8743], ["Sc", 0.3331, 0.0064, 0.9355], ["Ti", 0.4891, 0.6935, 0.6692], ["O", 0.835, 0.6719, 0.9582], ["O", 0.5189, 0.0305, 0.644], ["O", 0.0128, 0.5356, 0.9608], ["O", 0.5078, 0.8608, 0.6864], ["O", 0.9185, 0.5019, 0.8489], ["O", 0.1476, 0.1753, 0.6894], ["Ti", 0.6292, 0.033, 0.8759], ["Ti", 0.89, 0.626, 0.7767], ["Ti", 0.6781, 0.0128, 0.6694], ["O", 0.4945, 0.4947, 0.8065], ["O", 0.2007, 0.0727, 0.9074], ["O", 0.6994, 0.6886, 0.848], ["Ti", 0.3551, 0.6173, 0.7367], ["Ti", 0.2333, 0.7991, 0.7789], ["Sc", 0.8479, 0.2626, 0.7825], ["O", 0.8163, 0.8192, 0.9056], ["O", 0.8259, 0.0805, 0.6943], ["O", 0.6981, 0.3405, 0.9592], ["O", 0.0304, 0.335, 0.6924], ["O", 0.5369, 0.6731, 0.7479], ["O", 0.836, 0.1427, 0.6428], ["O", 0.182, 0.4999, 0.9159], ["O", 0.6669, 0.1247, 0.806], ["Ti", 0.3779, 0.2283, 0.8916], ["Ti", 0.3553, 0.5072, 0.9376], ["O", 0.7309, 0.4991, 0.8952], ["O", 0.3798, 0.1615, 0.8563], ["Ti", 0.1779, 0.0459, 0.6713], ["O", 0.8748, 0.4365, 0.7006], ["O", 0.7795, 0.6961, 0.789], ["O", 0.3557, 0.7017, 0.6449], ["O", 0.9968, 0.7155, 0.7465], ["Ti", 0.7441, 0.3989, 0.8632], ["O", 0.6564, 0.8499, 0.6464], ["Ti", 0.0384, 0.899, 0.7346], ["Ti", 0.6878, 0.6775, 0.7321], ["Ti", 0.0869, 0.2298, 0.8218], ["Ti", 0.3572, 0.7517, 0.8321], ["O", 0.3674, 0.9088, 0.8043], ["O", 0.6228, 0.3372, 0.6434], ["O", 0.02, 0.6216, 0.9108], ["O", 0.9219, 0.2421, 0.744], ["O", 0.8447, 0.3236, 0.9136], ["O", 0.2029, 0.8584, 0.6442], ["Ti", 0.8212, 0.2543, 0.7122], ["Ti", 0.6346, 0.6728, 0.8126], ["O", 0.7901, 0.6212, 0.645], ["O", 0.6996, 0.2575, 0.7424], ["O", 0.6012, 0.8219, 0.8071], ["O", 0.2357, 0.6405, 0.8017], ["O", 0.8493, 0.841, 0.7337], ["O", 0.3012, 0.7436, 0.7489], ["Ti", 0.0432, 0.5405, 0.818], ["O", 0.8033, 0.1534, 0.9624], ["O", 0.6394, 0.637, 0.6933], ["O", 0.4098, 0.6428, 0.8491], ["O", 0.691, 0.8285, 0.9611], ["O", 0.4681, 0.4183, 0.8719], ["O", 0.0823, 0.9046, 0.6975], ["O", 0.2349, 0.4419, 0.7451], ["O", 0.4648, 0.6036, 0.9073], ["Ti", 0.5081, 0.1739, 0.6676], ["O", 0.5055, 0.5343, 0.645], ["O", 0.4803, 0.1796, 0.9125], ["O", 0.1753, 0.2127, 0.7906], ["O", 0.5063, 0.0489, 0.9608], ["O", 0.7001, 0.5207, 0.7445], ["O", 0.181, 0.6891, 0.6895], ["Sc", 0.1022, 0.2583, 0.7294], ["O", 0.7562, 0.0048, 0.857], ["Ti", 0.4347, 0.3446, 0.8301], ["Ti", 0.5928, 0.3371, 0.7329], ["Sc", 0.8383, 0.4983, 0.9331], ["O", 0.2663, 0.8233, 0.9092], ["O", 0.1138, 0.0908, 0.7429], ["Ti", 0.2718, 0.1417, 0.7711], ["O", 0.3997, 0.194, 0.8029], ["O", 0.265, 0.3438, 0.8393], ["O", 0.0105, 0.1563, 0.9126], ["O", 0.312, 0.6398, 0.9598], ["O", 0.3726, 0.5929, 0.6976], ["O", 0.2824, 0.1318, 0.9608], ["O", 0.5601, 0.3423, 0.6939], ["Sc", 0.6408, 0.6202, 0.8868], ["Ti", 0.1712, 0.6645, 0.939], ["O", 0.1294, 0.3158, 0.6414], ["Ti", 0.6383, 0.5089, 0.6647], ["Ti", 0.1582, 0.1749, 0.9379], ["O", 0.8886, 0.1036, 0.7996], ["O", 0.3395, 0.1616, 0.6457], ["O", 0.1778, 0.3231, 0.9611], ["O", 0.0512, 0.7085, 0.8003]]}, "structure_after_r2scan": {"lattice_angstrom": [[9.567, 5.524, 0.0], [-9.567, 5.524, 0.0], [0.0, 0.0, 46.375]], "sites_fractional": [["Ga", 0.0008, 0.5006, 0.6052], ["Ga", 0.1715, 0.8372, 0.6055], ["Ga", 0.0041, 0.0024, 0.6053], ["Ga", 0.1657, 0.3343, 0.6029], ["Ga", 0.3354, 0.6725, 0.6046], ["Ga", 0.336, 0.1701, 0.6056], ["Ga", 0.5005, 0.5053, 0.6048], ["Ga", 0.6695, 0.8378, 0.606], ["Ga", 0.5029, 0.0051, 0.6041], ["Ga", 0.6659, 0.3368, 0.6045], ["Ga", 0.8313, 0.6643, 0.6063], ["Ga", 0.8357, 0.1679, 0.6037], ["N", 0.1676, 0.6689, 0.5916], ["N", 0.3361, 0.0042, 0.5907], ["N", 0.1699, 0.1681, 0.5908], ["N", 0.3336, 0.5041, 0.5916], ["N", 0.5034, 0.838, 0.591], ["N", 0.4988, 0.3383, 0.591], ["N", 0.6685, 0.6711, 0.5916], ["N", 0.8368, 0.9999, 0.5911], ["N", 0.6701, 0.1719, 0.591], ["N", 0.8347, 0.5011, 0.5914], ["N", 0.0003, 0.8322, 0.5929], ["N", 0.9996, 0.3355, 0.5902], ["Ga", 0.1667, 0.667, 0.5493], ["Ga", 0.3337, 0.0007, 0.549], ["Ga", 0.1674, 0.1664, 0.549], ["Ga", 0.3337, 0.5008, 0.5491], ["Ga", 0.5009, 0.8342, 0.5491], ["Ga", 0.4993, 0.3337, 0.5491], ["Ga", 0.6673, 0.6677, 0.5494], ["Ga", 0.8337, 0.9993, 0.5491], ["Ga", 0.6672, 0.1676, 0.5489], ["Ga", 0.8336, 0.5002, 0.5493], ["Ga", 0.9998, 0.8328, 0.5499], ["Ga", 0.9995, 0.3338, 0.5486], ["N", 0.0, 0.5, 0.5352], ["N", 0.1667, 0.8333, 0.5352], ["N", 0.0, 0.0, 0.5352], ["N", 0.1667, 0.3333, 0.5352], ["N", 0.3333, 0.6667, 0.5352], ["N", 0.3333, 0.1667, 0.5352], ["N", 0.5, 0.5, 0.5352], ["N", 0.6667, 0.8333, 0.5352], ["N", 0.5, 0.0, 0.5352], ["N", 0.6667, 0.3333, 0.5352], ["N", 0.8333, 0.6667, 0.5352], ["N", 0.8333, 0.1667, 0.5352], ["Ga", 0.0, 0.5, 0.493], ["Ga", 0.1667, 0.8333, 0.493], ["Ga", 0.0, 0.0, 0.493], ["Ga", 0.1667, 0.3333, 0.493], ["Ga", 0.3333, 0.6667, 0.493], ["Ga", 0.3333, 0.1667, 0.493], ["Ga", 0.5, 0.5, 0.493], ["Ga", 0.6667, 0.8333, 0.493], ["Ga", 0.5, 0.0, 0.493], ["Ga", 0.6667, 0.3333, 0.493], ["Ga", 0.8333, 0.6667, 0.493], ["Ga", 0.8333, 0.1667, 0.493], ["N", 0.1667, 0.6667, 0.4792], ["N", 0.3333, 1.0, 0.4792], ["N", 0.1667, 0.1667, 0.4792], ["N", 0.3333, 0.5, 0.4792], ["N", 0.5, 0.8333, 0.4792], ["N", 0.5, 0.3333, 0.4792], ["N", 0.6667, 0.6667, 0.4792], ["N", 0.8333, 1.0, 0.4792], ["N", 0.6667, 0.1667, 0.4792], ["N", 0.8333, 0.5, 0.4792], ["N", 0.0, 0.8333, 0.4792], ["N", 1.0, 0.3333, 0.4792], ["Ga", 0.1667, 0.6667, 0.437], ["Ga", 0.3333, 1.0, 0.437], ["Ga", 0.1667, 0.1667, 0.437], ["Ga", 0.3333, 0.5, 0.437], ["Ga", 0.5, 0.8333, 0.437], ["Ga", 0.5, 0.3333, 0.437], ["Ga", 0.6667, 0.6667, 0.437], ["Ga", 0.8333, 1.0, 0.437], ["Ga", 0.6667, 0.1667, 0.437], ["Ga", 0.8333, 0.5, 0.437], ["Ga", 0.0, 0.8333, 0.437], ["Ga", 1.0, 0.3333, 0.437], ["N", 0.0, 0.5, 0.4232], ["N", 0.1667, 0.8333, 0.4232], ["N", 0.0, 0.0, 0.4232], ["N", 0.1667, 0.3333, 0.4232], ["N", 0.3333, 0.6667, 0.4232], ["N", 0.3333, 0.1667, 0.4232], ["N", 0.5, 0.5, 0.4232], ["N", 0.6667, 0.8333, 0.4232], ["N", 0.5, 0.0, 0.4232], ["N", 0.6667, 0.3333, 0.4232], ["N", 0.8333, 0.6667, 0.4232], ["N", 0.8333, 0.1667, 0.4232], ["Ga", 0.0, 0.5, 0.381], ["Ga", 0.1667, 0.8333, 0.381], ["Ga", 0.0, 0.0, 0.381], ["Ga", 0.1667, 0.3333, 0.381], ["Ga", 0.3333, 0.6667, 0.381], ["Ga", 0.3333, 0.1667, 0.381], ["Ga", 0.5, 0.5, 0.381], ["Ga", 0.6667, 0.8333, 0.381], ["Ga", 0.5, 0.0, 0.381], ["Ga", 0.6667, 0.3333, 0.381], ["Ga", 0.8333, 0.6667, 0.381], ["Ga", 0.8333, 0.1667, 0.381], ["N", 0.1667, 0.6667, 0.3672], ["N", 0.3333, 1.0, 0.3672], ["N", 0.1667, 0.1667, 0.3672], ["N", 0.3333, 0.5, 0.3672], ["N", 0.5, 0.8333, 0.3672], ["N", 0.5, 0.3333, 0.3672], ["N", 0.6667, 0.6667, 0.3672], ["N", 0.8333, 1.0, 0.3672], ["N", 0.6667, 0.1667, 0.3672], ["N", 0.8333, 0.5, 0.3672], ["N", 0.0, 0.8333, 0.3672], ["N", 1.0, 0.3333, 0.3672], ["H", 0.3333, 1.0, 0.3452], ["H", 0.1667, 0.1667, 0.3452], ["H", 0.3333, 0.5, 0.3452], ["H", 0.5, 0.8333, 0.3452], ["H", 0.6667, 0.6667, 0.3452], ["H", 0.6667, 0.1667, 0.3452], ["H", 0.8333, 0.5, 0.3452], ["H", 0.0, 0.8333, 0.3452], ["H", 1.0, 0.3333, 0.3452], ["Ga", 0.9998, 0.5008, 0.0001], ["Ga", 0.1681, 0.8295, 0.0006], ["Ga", 0.9994, 0.9979, 0.9997], ["Ga", 0.1652, 0.3297, 1.0], ["Ga", 0.3306, 0.6622, 0.9997], ["Ga", 0.3272, 0.1619, 0.0002], ["Ga", 0.4969, 0.4971, 0.0002], ["Ga", 0.6655, 0.831, 0.0006], ["Ga", 0.4997, 0.0029, 0.0003], ["Ga", 0.6668, 0.3306, 0.999], ["Ga", 0.8306, 0.6625, 0.9992], ["Ga", 0.8306, 0.1639, 0.0009], ["N", 0.1668, 0.6636, 0.0147], ["N", 0.3315, 0.998, 0.0144], ["N", 0.1622, 0.1634, 0.0146], ["N", 0.3304, 0.497, 0.0143], ["N", 0.4978, 0.8323, 0.0125], ["N", 0.4983, 0.3292, 0.0126], ["N", 0.6651, 0.6628, 0.0139], ["N", 0.8334, 0.9983, 0.014], ["N", 0.6662, 0.1666, 0.0148], ["N", 0.8317, 0.4986, 0.0135], ["N", 0.9992, 0.83, 0.0128], ["N", 0.999, 0.3327, 0.0129], ["Ga", 0.1669, 0.6663, 0.0562], ["Ga", 0.3332, 0.9999, 0.056], ["Ga", 0.166, 0.1662, 0.0561], ["Ga", 0.3328, 0.4997, 0.0559], ["Ga", 0.4994, 0.8332, 0.0554], ["Ga", 0.5, 0.3326, 0.0553], ["Ga", 0.6666, 0.6659, 0.0558], ["Ga", 0.8338, 0.0001, 0.0559], ["Ga", 0.6665, 0.167, 0.0562], ["Ga", 0.833, 0.4999, 0.0556], ["Ga", 0.9999, 0.8329, 0.0554], ["Ga", 0.0002, 0.3336, 0.0555], ["N", 0.0, 0.5, 0.0698], ["N", 0.1667, 0.8333, 0.0698], ["N", 0.0, 0.0, 0.0698], ["N", 0.1667, 0.3333, 0.0698], ["N", 0.3333, 0.6667, 0.0698], ["N", 0.3333, 0.1667, 0.0698], ["N", 0.5, 0.5, 0.0698], ["N", 0.6667, 0.8333, 0.0698], ["N", 0.5, 0.0, 0.0698], ["N", 0.6667, 0.3333, 0.0698], ["N", 0.8333, 0.6667, 0.0698], ["N", 0.8333, 0.1667, 0.0698], ["Ga", 0.0, 0.5, 0.112], ["Ga", 0.1667, 0.8333, 0.112], ["Ga", 0.0, 0.0, 0.112], ["Ga", 0.1667, 0.3333, 0.112], ["Ga", 0.3333, 0.6667, 0.112], ["Ga", 0.3333, 0.1667, 0.112], ["Ga", 0.5, 0.5, 0.112], ["Ga", 0.6667, 0.8333, 0.112], ["Ga", 0.5, 0.0, 0.112], ["Ga", 0.6667, 0.3333, 0.112], ["Ga", 0.8333, 0.6667, 0.112], ["Ga", 0.8333, 0.1667, 0.112], ["N", 0.1667, 0.6667, 0.1258], ["N", 0.3333, 1.0, 0.1258], ["N", 0.1667, 0.1667, 0.1258], ["N", 0.3333, 0.5, 0.1258], ["N", 0.5, 0.8333, 0.1258], ["N", 0.5, 0.3333, 0.1258], ["N", 0.6667, 0.6667, 0.1258], ["N", 0.8333, 1.0, 0.1258], ["N", 0.6667, 0.1667, 0.1258], ["N", 0.8333, 0.5, 0.1258], ["N", 0.0, 0.8333, 0.1258], ["N", 1.0, 0.3333, 0.1258], ["Ga", 0.1667, 0.6667, 0.168], ["Ga", 0.3333, 1.0, 0.168], ["Ga", 0.1667, 0.1667, 0.168], ["Ga", 0.3333, 0.5, 0.168], ["Ga", 0.5, 0.8333, 0.168], ["Ga", 0.5, 0.3333, 0.168], ["Ga", 0.6667, 0.6667, 0.168], ["Ga", 0.8333, 1.0, 0.168], ["Ga", 0.6667, 0.1667, 0.168], ["Ga", 0.8333, 0.5, 0.168], ["Ga", 0.0, 0.8333, 0.168], ["Ga", 1.0, 0.3333, 0.168], ["N", 0.0, 0.5, 0.1818], ["N", 0.1667, 0.8333, 0.1818], ["N", 0.0, 0.0, 0.1818], ["N", 0.1667, 0.3333, 0.1818], ["N", 0.3333, 0.6667, 0.1818], ["N", 0.3333, 0.1667, 0.1818], ["N", 0.5, 0.5, 0.1818], ["N", 0.6667, 0.8333, 0.1818], ["N", 0.5, 0.0, 0.1818], ["N", 0.6667, 0.3333, 0.1818], ["N", 0.8333, 0.6667, 0.1818], ["N", 0.8333, 0.1667, 0.1818], ["Ga", 0.0, 0.5, 0.224], ["Ga", 0.1667, 0.8333, 0.224], ["Ga", 0.0, 0.0, 0.224], ["Ga", 0.1667, 0.3333, 0.224], ["Ga", 0.3333, 0.6667, 0.224], ["Ga", 0.3333, 0.1667, 0.224], ["Ga", 0.5, 0.5, 0.224], ["Ga", 0.6667, 0.8333, 0.224], ["Ga", 0.5, 0.0, 0.224], ["Ga", 0.6667, 0.3333, 0.224], ["Ga", 0.8333, 0.6667, 0.224], ["Ga", 0.8333, 0.1667, 0.224], ["N", 0.1667, 0.6667, 0.2378], ["N", 0.3333, 1.0, 0.2378], ["N", 0.1667, 0.1667, 0.2378], ["N", 0.3333, 0.5, 0.2378], ["N", 0.5, 0.8333, 0.2378], ["N", 0.5, 0.3333, 0.2378], ["N", 0.6667, 0.6667, 0.2378], ["N", 0.8333, 1.0, 0.2378], ["N", 0.6667, 0.1667, 0.2378], ["N", 0.8333, 0.5, 0.2378], ["N", 0.0, 0.8333, 0.2378], ["N", 1.0, 0.3333, 0.2378], ["H", 0.3333, 1.0, 0.2598], ["H", 0.1667, 0.1667, 0.2598], ["H", 0.3333, 0.5, 0.2598], ["H", 0.5, 0.8333, 0.2598], ["H", 0.6667, 0.6667, 0.2598], ["H", 0.6667, 0.1667, 0.2598], ["H", 0.8333, 0.5, 0.2598], ["H", 0.0, 0.8333, 0.2598], ["H", 1.0, 0.3333, 0.2598], ["O", 0.0652, 0.3422, 0.8707], ["Ti", 0.0094, 0.3171, 0.9059], ["Ti", 0.3177, 0.8406, 0.6713], ["O", 0.3556, 0.0184, 0.6867], ["Sc", 0.9432, 0.9722, 0.8781], ["O", 0.0297, 0.8483, 0.8758], ["O", 0.0171, 0.35, 0.8105], ["O", 0.4672, 0.9172, 0.8549], ["O", 0.4264, 0.236, 0.7477], ["O", 0.006, 0.497, 0.6447], ["O", 0.0282, 0.0755, 0.8432], ["O", 0.2037, 0.934, 0.7657], ["O", 0.4702, 0.4937, 0.9614], ["Ti", 0.7284, 0.9903, 0.8178], ["Sc", 0.49, 0.0937, 0.8297], ["O", 0.6654, 0.1787, 0.8644], ["Ti", 0.0437, 0.5034, 0.6814], ["O", 0.9886, 0.9857, 0.9586], ["Ti", 0.1138, 0.7547, 0.8837], ["Ti", 0.014, 0.1821, 0.6642], ["O", 0.1663, 0.6819, 0.8526], ["Ti", 0.6781, 0.1659, 0.9404], ["O", 0.6337, 0.0166, 0.9149], ["O", 0.2823, 0.3183, 0.913], ["O", 0.8757, 0.4451, 0.7883], ["O", 0.033, 0.0234, 0.6453], ["O", 0.1994, 0.8174, 0.9617], ["Ti", 0.8245, 0.8246, 0.9439], ["O", 0.617, 0.3471, 0.8371], ["O", 0.6592, 0.1584, 0.6872], ["Sc", 0.2917, 0.4542, 0.8746], ["Sc", 0.3309, 0.0016, 0.9367], ["Ti", 0.4893, 0.6924, 0.6679], ["O", 0.8277, 0.6657, 0.9581], ["O", 0.5219, 0.0286, 0.6439], ["O", 0.0076, 0.5333, 0.9607], ["O", 0.509, 0.8606, 0.6856], ["O", 0.9045, 0.4757, 0.8489], ["O", 0.1473, 0.166, 0.6891], ["Ti", 0.6261, 0.0101, 0.8772], ["Ti", 0.8897, 0.6111, 0.775], ["Ti", 0.6809, 0.0125, 0.6693], ["O", 0.5003, 0.4821, 0.8078], ["O", 0.213, 0.0663, 0.9102], ["O", 0.7019, 0.6794, 0.848], ["Ti", 0.3646, 0.6097, 0.7371], ["Ti", 0.2303, 0.781, 0.7802], ["Sc", 0.8408, 0.2456, 0.782], ["O", 0.7872, 0.8013, 0.9058], ["O", 0.83, 0.0769, 0.6941], ["O", 0.696, 0.337, 0.9593], ["O", 0.0357, 0.3305, 0.6926], ["O", 0.5463, 0.666, 0.7484], ["O", 0.8396, 0.1399, 0.6428], ["O", 0.1698, 0.4881, 0.9168], ["O", 0.6637, 0.1078, 0.8068], ["Ti", 0.3781, 0.2185, 0.8929], ["Ti", 0.3436, 0.4933, 0.9378], ["O", 0.7223, 0.4861, 0.8954], ["O", 0.3751, 0.1455, 0.8582], ["Ti", 0.1787, 0.0352, 0.6708], ["O", 0.8798, 0.4307, 0.7011], ["O", 0.7814, 0.6845, 0.7869], ["O", 0.3549, 0.6981, 0.6446], ["O", 0.0015, 0.7005, 0.7453], ["Ti", 0.7373, 0.3754, 0.8657], ["O", 0.6569, 0.8464, 0.6462], ["Ti", 0.045, 0.8875, 0.7344], ["Ti", 0.6972, 0.6684, 0.7335], ["Ti", 0.0854, 0.2191, 0.8193], ["Ti", 0.3369, 0.7384, 0.8353], ["O", 0.3604, 0.8926, 0.8059], ["O", 0.6274, 0.3361, 0.6434], ["O", 0.015, 0.6211, 0.9107], ["O", 0.931, 0.2371, 0.7439], ["O", 0.8378, 0.3184, 0.9123], ["O", 0.2031, 0.8597, 0.6447], ["Ti", 0.831, 0.248, 0.7122], ["Ti", 0.6412, 0.6611, 0.8122], ["O", 0.7935, 0.6205, 0.645], ["O", 0.7055, 0.2447, 0.7424], ["O", 0.6126, 0.8116, 0.8065], ["O", 0.224, 0.6246, 0.8039], ["O", 0.8579, 0.8343, 0.734], ["O", 0.3038, 0.7274, 0.7505], ["Ti", 0.0284, 0.5224, 0.8182], ["O", 0.8029, 0.1544, 0.9617], ["O", 0.6506, 0.6272, 0.6948], ["O", 0.3911, 0.6287, 0.8508], ["O", 0.6847, 0.8236, 0.9616], ["O", 0.4613, 0.406, 0.8715], ["O", 0.0861, 0.8951, 0.6967], ["O", 0.2483, 0.4322, 0.7443], ["O", 0.4524, 0.5859, 0.907], ["Ti", 0.5117, 0.1742, 0.6676], ["O", 0.51, 0.5346, 0.6454], ["O", 0.4883, 0.1786, 0.9139], ["O", 0.1737, 0.2022, 0.788], ["O", 0.5065, 0.0461, 0.9616], ["O", 0.7054, 0.5067, 0.7443], ["O", 0.1862, 0.6866, 0.6897], ["Sc", 0.1102, 0.2482, 0.7299], ["O", 0.759, 0.9821, 0.8586], ["Ti", 0.4293, 0.3301, 0.8313], ["Ti", 0.5978, 0.3237, 0.7328], ["Sc", 0.8337, 0.495, 0.9332], ["O", 0.262, 0.8207, 0.9098], ["O", 0.1257, 0.0798, 0.7413], ["Ti", 0.2744, 0.1262, 0.7717], ["O", 0.3915, 0.1759, 0.8044], ["O", 0.259, 0.3295, 0.8384], ["O", 0.9992, 0.1362, 0.9107], ["O", 0.3055, 0.6313, 0.9597], ["O", 0.3824, 0.5944, 0.6976], ["O", 0.2768, 0.124, 0.962], ["O", 0.5603, 0.334, 0.6938], ["Sc", 0.6299, 0.6046, 0.8867], ["Ti", 0.1669, 0.6589, 0.9387], ["O", 0.1342, 0.3127, 0.6416], ["Ti", 0.6436, 0.5074, 0.6651], ["Ti", 0.1513, 0.1576, 0.9371], ["O", 0.8834, 0.0891, 0.7978], ["O", 0.3435, 0.1594, 0.6458], ["O", 0.17, 0.31, 0.9603], ["O", 0.0433, 0.6929, 0.8001]]}, "definitions": "The barrier for holes is the channel's valence edge less the insulator's, and that for electrons is the insulator's conduction edge less the channel's. By our own rule, the glass's valence edge passes over one filled level for every 20 anions, which in oxides usually puts it 0.2 to 0.7 eV under the highest, and with nitrogen can put it further. Its conduction edge passes over up to as many empty levels that are spread over fewer than ten atoms.", "run_times": ["r²SCAN and HSE06 on the channel's crystal (4 atoms): 11 s on 16 vCPUs (Intel Xeon).", "melt, quench and vibrations of the glass with PET-MAD, 6 runs (116 atoms): 2,890 to 3,212 s each on 4 vCPUs (AMD EPYC).", "r²SCAN relaxation of the glass in the DFT code, 6 runs (116 atoms): 188 to 432 s each on 16 vCPUs (AMD EPYC, Intel Xeon).", "levels of the glass in the DFT code, once with HSE06 and twice with dielectric-dependent PBE0, 6 runs (116 atoms): 326 to 582 s each on 16 vCPUs (AMD EPYC, Intel Xeon).", "melt and quench of the insulator on the channel with PET-MAD, 10 runs (293 atoms): 1,349 to 1,757 s each on 16 vCPUs (AMD EPYC, Intel Xeon).", "r²SCAN relaxation of the stack in the DFT code, 10 runs (383 atoms): 433 to 1,318 s each on 16 vCPUs (Intel Xeon)."]}